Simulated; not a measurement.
{"formula": "SnTa(PO4)3", "space_group": "R3c", "property": "relaxed structure and formation energy", "method": {"name": "r²SCAN", "program": "dft", "known_error": "On oxides and halides in our tests, it missed measured formation enthalpies by 0.07 eV per atom and volumes by 1% on average. Its competing phases and elements may have used any of our builds. Put on one zero, their energies agreed within 0.13 meV per atom in nine of ten, but about one magnetic run in fifty ended in another state."}, "notes": ["A learned potential took the relaxation's first steps, and DFT finished it. No distortion of lower symmetry was looked for, except any that an order of spins or orbitals brings, so the crystal may be unstable against one.", "The values with spin–orbit coupling rest on a further run, with no atom moved. All the others leave it out.", "The hull is built from a list of measured and predicted phases of these elements, in the same method. Most of those were relaxed by a learned potential and then loosely by DFT, which in a few left the potential's cell as it was.", "In our tests the cohesive energies of 22 transition metals missed by 0.4 eV per atom on average, and a compound carries its elements' errors in proportion.", "A label such as O1 counts that element's sites, in the structure's order.", "Our list of phases has no other structure of this formula, so none was compared.", "The relaxed crystal is itself among the listed phases, one from the Materials Project.", "In a wide-gap oxide of Ti, V, Nb, Ta, Mo or W, the gap in r²SCAN is typically 0 to 15% below the measured edge of absorption, by our tests."], "values": {"formation_energy_eV_per_atom": -2.482, "energy_above_hull_meV_per_atom": 0, "cohesive_energy_eV_per_atom": 5.74, "band_gap_eV": 4.39, "gap_is_direct": false, "least_direct_gap_eV": 4.44, "density_g_per_cm3": 3.98, "volume_Å3_per_atom": 14.35, "magnetic_order": "none", "formation_energy_with_spin_orbit_eV_per_atom": -2.48, "band_gap_with_spin_orbit_eV": 4.32, "least_direct_gap_with_spin_orbit_eV": 4.32, "dimensions_of_bonding": 3, "is_polar": true, "nearest_neighbours_Å": {"P–O": 1.51, "Ta–O": 1.95, "Sn–O": 2.0}, "neighbours": {"Sn": "6 O (3 at 2.00 and 3 at 2.01 Å) [SnO₆ octahedron, angles 87 to 93°]", "Ta": "6 O (3 at 1.95 and 3 at 1.99 Å) [TaO₆ octahedron]", "P": "4 O (2 at 1.51, 1 at 1.54 and 1 at 1.55 Å)", "O1 and O4": "1 P at 1.54 to 1.55 Å and 1 Ta at 1.95 to 1.99 Å (P–O–Ta 153 to 156°)", "O2 and O3": "1 P at 1.51 Å and 1 Sn at 2.00 to 2.01 Å (P–O–Sn 151°)"}, "lowest_mixture_of_other_formulas": [{"formula": "SnP2O7", "space_group": "P-1", "share_of_atoms": 0.588, "formation_energy_eV_per_atom": -2.238, "structure_is_from": "the Materials Project"}, {"formula": "TaO(PO4)", "space_group": "Pnma", "share_of_atoms": 0.412, "formation_energy_eV_per_atom": -2.812, "structure_is_from": "the Materials Project"}], "energy_above_that_mixture_meV_per_atom": -8}, "structure": {"cell": {"a": 8.667, "c": 22.494}, "sites": [["Sn", "6a", 0, 0, -0.0002], ["Ta", "6a", 0, 0, 0.212], ["P", "18b", 0.002, 0.2861, 0.1046], ["O", "18b", 0.0377, 0.2012, 0.7609], ["O", "18b", 0.0401, 0.2094, 0.0498], ["O", "18b", 0.1566, 0.4716, 0.1138], ["O", "18b", 0.1674, 0.4683, 0.826]], "relaxed_in": "r²SCAN", "before_relaxation": {"source": "a calculated one from the Materials Project", "space_group": "R3c", "cell": {"a": 8.751, "c": 22.62}, "sites": [["Sn", "6a", 0, 0, 0], ["Ta", "6a", 0, 0, 0.2118], ["P", "18b", 0.0028, 0.2886, 0.1046], ["O", "18b", 0.028, 0.196, 0.7613], ["O", "18b", 0.0339, 0.2096, 0.0489], ["O", "18b", 0.1603, 0.4716, 0.1128], ["O", "18b", 0.1652, 0.4665, 0.826]]}}, "notes_on_the_results": {"notes": ["Through its 6 O, Sn shares corners with 6 P. Through its 6 O, Ta shares corners with 6 P. Through its 4 O, P shares corners with 2 Sn and 2 Ta.", "The formation energy is relative to grey Sn, bcc Ta, black P (measured enthalpies usually start from red P or else from white P, which lies higher) and O₂ molecules.", "No moments survive from a start with parallel spins.", "The band gap is indirect, from Γ to the zone-boundary point k = (0, 0.5, 1). The least direct gap lies at Γ. Here k is in the reciprocal axes of the conventional cell."]}, "run_times": {"relaxation_and_ground_state": ["The learned potential PET-MAD, first guess at the structure, which DFT may not use (34 atoms): 20 s on 4 vCPUs (AMD EPYC).", "r²SCAN single point, 2 runs (34 atoms): 16 s (16 k-points) and 37 s (25 k-points, spin-polarised) on 4 vCPUs (AMD EPYC).", "r²SCAN single point (34 atoms, 108 k-points): 14 s on 16 vCPUs (AMD EPYC).", "r²SCAN relaxation (34 atoms, 25 k-points, 7 steps): 15 s on 16 vCPUs (AMD EPYC).", "r²SCAN single point with band energies, 3 runs (34 atoms, 25 k-points): from 12 s (bands at 11 k-points) to 22 s (bands at 35 k-points) on 16 vCPUs (AMD EPYC), summing to 50 s.", "r²SCAN+SOC single point with band energies (34 atoms, 16 k-points, bands at 9 k-points): 28 s on 16 vCPUs (AMD EPYC).", "Together these used 33 vCPU-minutes."]}}